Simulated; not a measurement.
{"formula": "Hg4CdSe5", "space_group": "I-4m2", "property": "band gap", "method": {"name": "HSE06, without phonons or spin–orbit coupling, but for the values that name the coupling", "program": "dft"}, "notes": ["The change that spin–orbit coupling makes to the gap is from HSE06 made self-consistent with it.", "In our tests on 16 gaps under 4 eV, HSE06 with the coupling was 0.2 eV narrower than measured on average, and it can be 1 eV narrower in an ionic crystal."], "caution": "Some of these results are doubtful; see the notes after them.", "values": {"band_gap_eV": 0.12, "gap_type": "direct", "valence_top_at": "Γ", "conduction_bottom_at": "Γ", "least_direct_gap_eV": 0.12, "band_gap_with_spin_orbit_eV": 0.0}, "structure": {"cell": {"a": 4.34, "c": 30.659}, "sites": [["Hg", "4e", 0, 0, 0.1998], ["Hg", "4e", 0, 0, 0.4005], ["Cd", "2a", 0, 0, 0], ["Se", "2c", 0, 0.5, 0.25], ["Se", "4f", 0, 0.5, 0.0491], ["Se", "4f", 0, 0.5, 0.6496]], "relaxed_in": "r²SCAN+rVV10", "starting_structure": "a calculated one from the Materials Project"}, "ground_state": {"method": "r²SCAN+rVV10", "program": "dft", "energy_above_hull_meV_per_atom": 22, "band_gap_eV": 0.0, "band_gap_with_spin_orbit_eV": 0.0, "magnetic_order": "none"}, "notes_on_the_results": {"notes": ["With the coupling, any gap is under 0.05 eV.", "The remaining notes are on the crystal's structure and ground state.", "The ground state's bands, in r²SCAN+rVV10, touch or overlap only slightly, and that functional can close a real gap."], "on_the_method": {"known_error": "In our tests on 27 semiconductors to which it gave under 1 eV, HSE06 missed the measured gap by 0.2 eV on average."}}, "run_times": {"this_property": ["HSE06 single point with band energies, 7 runs (10 atoms): from 18 s (25 k-points, bands at 1 k-point) to 61 s (25 k-points, bands at 3 k-points) on 16 vCPUs, summing to 4.5 min.", "HSE06+SOC single point (10 atoms, 49 k-points): 2.3 min on 32 vCPUs (AMD EPYC).", "Together these used 2.4 vCPU-hours."]}}